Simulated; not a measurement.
{"material": "amorphous Al₆₀Si₂₆K₁₄ oxide", "family": "silicate glasses and oxynitrides", "design": {"base": "Al", "second": "Si", "second_percent": 26, "third": "K", "third_percent": 14, "fourth": null, "fourth_percent": 0, "nitrogen": 0}, "nominal_atomic_percent": {"Al": 24.1, "K": 5.62, "O": 59.84, "Si": 10.44}, "method": "The learned potential PET-MAD-S 1.6 cooled 6 melts of about 101 atoms (starting temperature 3800 to 4400 K) at 84 to 96 K/ps, with its pressure corrected to DFT's, to 45% of their starting temperature, and then to 300 K in a few ps. r²SCAN+rVV10 then relaxed each glass's atoms and volume at 0 K. Springs kept the hot anions from pairing. So fast a quench leaves more disorder than a real glass has, and the composition may really crystallise or unmix. VASP then calculated the cells in r²SCAN+rVV10 at one k-point, without spin. A cell counts as relaxed if no force is over 0.15 eV/Å. A learned potential proposes how the ions follow a strain or a field, and directions in which it slides are pinned. That can leave one cell's modulus a fifth too high. The moduli are Voigt's averages, an upper bound. Neighbours are counted within 1.32 times the cation's usual distance to its three nearest anions, and their means are over the cations. The mean bond length averages each kind of bond's median. The formation energy is from the elements' crystals and molecules, whose runs had their own cutoff and k-meshes, with no correction. The electrons' responses are plain r²SCAN's. The spectrum is of independent electrons on a finer mesh, with the empty bands raised by HSE06's shift. Tauc's line is fitted where α is 30,000 to 200,000 per cm, and no gap is given where it ends well below the cells' lowest transitions. The index is at 633 nm, from ε∞ in a finite field, with that spectrum's dispersion.", "check_against_measurements": {"summary": "Against measurements on dense films and bulk glasses of oxides and oxynitrides, this method's mean error, and its root-mean-square error in a change, were: density 1% low and 5% (45 cases); Young's modulus 18% low and 21% (29 cases); index 1% high and 3% (34 cases); dielectric constant κ 3% low and 37% (76 cases); Tauc gap 13% low and 23% (31 cases, and 1 with no value). Over amorphous materials of all sorts, they were 1% high and 2% for 50 bond lengths, and 1% high and 13% for 53 coordination numbers. No formation energy or thermal conductivity was compared.", "properties": {"density": {"bar": "met", "least_change_taken_as_resolved": "12%"}, "Young's modulus": {"bar": "missed, with an error in a change of 21% (23% among films), against a bar of 11% and 64% for predicting no change", "least_change_taken_as_resolved": "26%"}, "refractive index": {"bar": "missed, with an error in a change of 4.1% among films, against a bar of 3.5% and 19% for predicting no change", "least_change_taken_as_resolved": "7%"}, "dielectric constant κ": {"bar": "missed, with an error in a change of 37% (45% among films), against a bar of 15% and 90% for predicting no change", "least_change_taken_as_resolved": "57%"}, "Tauc gap": {"bar": "missed, with an error in a change of 23%, against a bar of 9% and 39% for predicting no change", "least_change_taken_as_resolved": "26%"}, "mean bond length": {"bar": "missed, with an error in a change of 2.7% among films, against a bar of 2% and 22% for predicting no change", "least_change_taken_as_resolved": "4%"}, "mean coordination number": {"bar": "missed, with an error in a change of 13% (15% among films), against a bar of 10% and 69% for predicting no change", "least_change_taken_as_resolved": "17%"}}}, "density_g_per_cm3": {"mean": 2.586, "standard_error": 0.035, "cells": 6}, "youngs_modulus_gpa": {"mean": 76.283, "standard_error": 5.385, "cells": 6}, "refractive_index": {"mean": 1.553, "standard_error": 0.011, "cells": 4}, "static_dielectric_constant": {"mean": 6.214, "standard_error": 0.35, "cells": 4}, "tauc_gap_ev": {"mean": 5.73, "standard_error": 0.069, "cells": 4}, "mean_coordination": {"mean": 4.654, "standard_error": 0.057, "cells": 6}, "mean_bond_length_angstrom": {"mean": 2.013, "standard_error": 0.014, "cells": 6}, "formation_energy_ev_per_atom": {"mean": -3.046, "standard_error": 0.01, "cells": 6}, "reuss_lower_bound_on_youngs_modulus_gpa": 62.207, "neighbours": {"Al": {"O": {"number": 4.185, "median_distance_angstrom": 1.777}}, "K": {"O": {"number": 7.882, "median_distance_angstrom": 2.917}}, "O": {"Al": {"number": 1.688, "median_distance_angstrom": 1.777}, "K": {"number": 0.74, "median_distance_angstrom": 2.917}, "Si": {"number": 0.696, "median_distance_angstrom": 1.623}}, "Si": {"O": {"number": 4.0, "median_distance_angstrom": 1.623}}}, "spectrum": {"note": "Near and below the gap it includes the defect states that so fast a quench leaves.", "photon_energy_ev": [4.7, 5.2, 5.7, 6.2, 6.7, 7.2, 7.7, 8.2, 8.7], "epsilon_2": [0.0, 0.004, 0.012, 0.058, 0.138, 0.269, 0.427, 0.614, 0.794]}, "notes_on_the_results": {"remarks": ["HSE06's highest filled and lowest empty levels at Γ, which may be a defect's, lie 5.05, 5.16, 5.30, 4.95 eV apart in the cells. It puts the six levels on each side of the gap 1.09 eV further apart, on average, than r²SCAN does.", "Tauc's line is fitted to the cells' mean r²SCAN spectrum of independent electrons, raised by that much, where α is 30,000 to 200,000 cm⁻¹. α first reaches 10,000 cm⁻¹ at 6.20 eV and 100,000 cm⁻¹ at 7.80 eV.", "The cells' own indices are 1.570, 1.562, 1.521, 1.560, and those cells' mean density is 2.581 g/cm³."]}, "run_times": ["melt and quench on the learned potential PET-MAD-S 1.6 (with VASP's single points, to correct its pressure), 6 runs (99 to 103 atoms): 3,264 to 3,842 s each on 4 vCPUs (Intel Xeon).", "r²SCAN+rVV10 relaxation in VASP, 6 runs (99 to 103 atoms): 284 to 1,566 s each on 16 vCPUs (AMD EPYC, Intel Xeon).", "r²SCAN response to a field in VASP, 4 runs (99 to 103 atoms): 983 to 2,082 s each on 16 vCPUs (AMD EPYC, Intel Xeon).", "r²SCAN+rVV10 force constants in VASP, 4 runs (99 to 103 atoms): 461 to 581 s each on 16 vCPUs (AMD EPYC, Intel Xeon).", "r²SCAN+rVV10 elastic constants in VASP, 6 runs (99 to 103 atoms): 587 to 1,118 s each on 16 vCPUs (AMD EPYC, Intel Xeon).", "HSE06 levels in VASP, 4 runs (99 to 103 atoms): 104 to 189 s each on 16 vCPUs (AMD EPYC, Intel Xeon).", "r²SCAN optical spectrum in VASP, 4 runs (99 to 103 atoms): 318 to 580 s each on 16 vCPUs (AMD EPYC, Intel Xeon).", "r²SCAN response to a field in VASP (again, by damped steps, as the Born charges had missed their sum rule) (99 atoms): 1,761 s on 16 vCPUs (AMD EPYC)."]}